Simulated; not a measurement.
{"formula": "CaCl2", "space_group": "P4_2/mnm", "property": "surface energy and band edges", "of": {"face": "(1 0 0)", "termination": "Cl, with Ca at 1.26 Å beneath it as cut"}, "method": {"name": "r²SCAN+rVV10 on a slab, with HSE06 for the band edges that are marked so", "program": "dft", "known_error": "In our tests on ten faces, ionisation energies were on average 0.4 eV off in HSE06 and 0.8 in r²SCAN, and up to 1.1 and 1.7 too low (MgO), and seven faces' affinities 0.3 and 0.4 eV off on average, and up to 0.9 and 1.2; the surface energy is untested."}, "notes": ["The cut breaks 7.6 Ca–Cl (2.72 Å) bonds per nm², for the two new faces together.", "The slab is bare and stoichiometric. A learned potential (PET-OMat) chose its cut and starting positions, from which r²SCAN+rVV10 relaxed it, with its middle held. A reconstruction may have been missed.", "The remaining notes are on the crystal's structure and ground state.", "A measured crystal that otherwise matches it is reported with a distortion to a lower symmetry, which the calculated one lacks.", "A real form can lie above another if it is made at high pressure or temperature. DFT can also misrank two forms, as r²SCAN puts rutile above anatase, and hcp Co above bcc.", "The gap of a halide in r²SCAN+rVV10 is typically 25 to 35% too narrow, by our tests."], "caution": "The crystal's structure or ground state is in some doubt; see the notes after the results.", "structure": {"cell": {"a": 6.365, "c": 4.147}, "sites": [["Ca", "2a", 0, 0, 0], ["Cl", "4f", 0.3026, 0.3026, 0]], "relaxed_in": "r²SCAN+rVV10", "starting_structure": "a calculated one from the Materials Project", "slab": {"atoms": 18, "thickness_A": 19.1, "surface_cell": {"a": 4.15, "b": 6.36, "gamma": 90.0}}}, "values": {"surface_energy_J_per_m2": 0.41, "ionisation_energy_eV": 8.26, "electron_affinity_eV": 2.38, "ionisation_energy_hse06_eV": 8.86, "electron_affinity_hse06_eV": 1.94, "gap_at_face_eV": 5.88, "tensile_surface_stress_averaged_over_directions_N_per_m": 0.4, "outer_atoms_move_out_from_slab_middle_A": {"Cl": 0.06}}, "ground_state": {"method": "r²SCAN+rVV10", "program": "dft", "energy_above_hull_meV_per_atom": 13, "magnetic_order": "none"}, "notes_on_the_results": {"notes": ["The remaining notes are on the crystal's structure and ground state.", "The crystal lies 13 meV per atom above another structure of this formula, one built by analogy in space group Pbca."]}, "run_times": {"this_property": ["The learned potential PET-OMat, first guess at the structure, which DFT may not use (6 atoms): 7 s on 4 vCPUs (AMD EPYC).", "The learned potential PET-OMat, screening and relaxations of candidate slabs, 3 runs (at most 128 atoms): from 30 s (1 face) to 3.3 min (12 faces) on 16 vCPUs (Intel Xeon), summing to 4.5 min.", "r²SCAN+rVV10 relaxation in a fixed cell, 5 runs (cell with vacuum): from 13 s (18 atoms, 8 k-points, 5 steps) to 26 s (36 atoms, 9 k-points, 5 steps) on 16 vCPUs, summing to 87 s.", "r²SCAN+rVV10 relaxation in a fixed cell (12 atoms, 12 k-points, cell with vacuum, 7 steps): 25 s on 4 vCPUs (AMD EPYC).", "r²SCAN+rVV10 single point, 9 runs: from 5 s (6 atoms, 90 k-points) to 34 s (18 atoms, 20 k-points, cell with vacuum) on 4 vCPUs, summing to 2.5 min.", "r²SCAN+rVV10 single point, 3 runs (cell with vacuum): from 9 s (30 atoms, 15 k-points) to 15 s (36 atoms, 12 k-points) on 16 vCPUs (AMD EPYC), summing to 34 s.", "r²SCAN+rVV10 single point with band energies, 3 runs (cell with vacuum): from 20 s (18 atoms, 20 k-points, bands at 26 k-points) to 33 s (36 atoms, 12 k-points, bands at 16 k-points) on 16 vCPUs (AMD EPYC), summing to 76 s.", "r²SCAN+rVV10 single point with band energies, 2 runs (6 atoms, bands at 1 k-point): 4 s (45 k-points) and 4 s (54 k-points) on 4 vCPUs.", "HSE06 single point with band energies (6 atoms, 45 k-points, bands at 4 k-points): 9 s on 16 vCPUs (AMD EPYC).", "HSE06 single point, 3 runs (cell with vacuum): from 11 s (12 atoms, 6 k-points) to 19 s (18 atoms, 6 k-points) on 16 vCPUs (AMD EPYC), summing to 46 s.", "Together these used 2.5 vCPU-hours.", "These runs were for 3 cuts of its faces together."]}}